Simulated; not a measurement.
{"series": "The ions of CuH₂₋ₙClₙ, in the gas", "what_changes": "the number of H ligands that Cl replaces, n", "about": "These values are gathered from the members' own records, and the series may have further members that aren't given here. A pair of members is compared in the methods that have both. The methods disagree on it if two put it in opposite orders, each by more than any stated margin, and it's otherwise too close to tell if one is within that margin. Signs are counted likewise. A percentage is null where the mean size is within the margin. Agreement between methods doesn't show that they're right.", "quantities": [{"quantity": "the vertical ionisation energy, in eV", "methods_and_checks": ["Single points in PySCF, in a triple-zeta basis with diffuse functions (quadruple zeta for CCSD(T)), on ωB97X-D3(BJ) structures, with a shared spin–orbit shift and, unless the value is vertical, zero-point energy. A member may never have been made. The check that follows covers only the members that are marked as within it. On 24 measured vertical ionisation energies of transition metals' compounds (d⁰ and d¹⁰ halides and oxides, metallocenes and two carbonyls), ωB97M-V is off by a mean of 0.22 eV (2.3%), which passes the limit of 5% that was set beforehand, as do its trends."], "members": [{"member": "CuH2", "note": "In ωB97M-V, CuH2⁺ at the neutral's structure is a mixture of spins (⟨S²⟩ is 0.30, against 0.00 for a pure singlet), and no energy is corrected for that.", "ωB97M-V": 9.87, "PBE0-D3(BJ)": 9.85, "r²SCAN-D4": 9.83, "B2GP-PLYP-D3(BJ)": 9.25, "CCSD(T)": 9.54}, {"member": "CuHCl", "ωB97M-V": 10.87, "PBE0-D3(BJ)": 10.78, "r²SCAN-D4": 10.66, "B2GP-PLYP-D3(BJ)": 11.03, "CCSD(T)": 10.86}, {"member": "CuCl2", "note": "It's within the check.", "ωB97M-V": 11.14, "PBE0-D3(BJ)": 11.01, "r²SCAN-D4": 10.62, "B2GP-PLYP-D3(BJ)": 10.41, "CCSD(T)": 11.08}], "agreement": {"margin": 0.05, "all methods": {"on_each_member's_sign": {"agree": 3, "disagree": 0}, "on_each_pair's_order": {"agree": 2, "disagree": 1}}, "PBE0-D3(BJ) against ωB97M-V": {"on_each_member's_sign": {"agree": 3, "disagree": 0}, "on_each_pair's_order": {"agree": 3, "disagree": 0}, "mean_difference": -0.08, "mean_absolute_difference_as_percent_of_the_mean_size": 0.8, "mean_absolute_difference_in_changes_between_members_as_percent_of_their_mean_size": 8.7}, "r²SCAN-D4 against ωB97M-V": {"on_each_member's_sign": {"agree": 3, "disagree": 0}, "on_each_pair's_order": {"agree": 2, "disagree": 0, "too_close_to_tell": 1}, "mean_difference": -0.257, "mean_absolute_difference_as_percent_of_the_mean_size": 2.4, "mean_absolute_difference_in_changes_between_members_as_percent_of_their_mean_size": 37.8}, "B2GP-PLYP-D3(BJ) against ωB97M-V": {"on_each_member's_sign": {"agree": 3, "disagree": 0}, "on_each_pair's_order": {"agree": 2, "disagree": 1}, "mean_difference": -0.397, "mean_absolute_difference_as_percent_of_the_mean_size": 4.7, "mean_absolute_difference_in_changes_between_members_as_percent_of_their_mean_size": 70.1}, "CCSD(T) against ωB97M-V": {"on_each_member's_sign": {"agree": 3, "disagree": 0}, "on_each_pair's_order": {"agree": 3, "disagree": 0}, "mean_difference": -0.133, "mean_absolute_difference_as_percent_of_the_mean_size": 1.3, "mean_absolute_difference_in_changes_between_members_as_percent_of_their_mean_size": 25.2}}}, {"quantity": "the adiabatic ionisation energy, in eV", "methods_and_checks": ["Single points in PySCF, in a triple-zeta basis with diffuse functions (quadruple zeta for CCSD(T)), on ωB97X-D3(BJ) structures, with a shared spin–orbit shift and, unless the value is vertical, zero-point energy. A member may never have been made. Each ion has the lowest form that any start reached. Other isomers weren't searched for, and may lie lower. The check that follows covers only the members that are marked as within it. On 23 measured adiabatic ionisation energies of transition metals' compounds (small oxides, carbonyls, Cp compounds and three monofluorides), ωB97M-V is off by a mean of 0.22 eV (2.9%), which passes the limit of 5% that was set beforehand, as do its trends."], "members": [{"member": "CuH2", "note": "CuH2⁺ has 1 new H–H contact at a bonding distance (0.78 Å). So this value isn't comparable with an intact ion's. The double hybrid lies 0.69 eV outside the other functionals' range for this value. Either side may be wrong, as where one determinant describes a species badly.", "ωB97M-V": 6.65, "PBE0-D3(BJ)": 6.82, "r²SCAN-D4": 7.33, "B2GP-PLYP-D3(BJ)": 5.95, "CCSD(T)": 6.52}, {"member": "CuHCl", "note": "CuHCl⁺ has 1 stretched or broken Cu–H bond (2.81 Å) and 1 new Cl–H contact at a bonding distance (1.29 Å). So this value isn't comparable with an intact ion's.", "ωB97M-V": 7.28, "PBE0-D3(BJ)": 7.4, "r²SCAN-D4": 7.78, "B2GP-PLYP-D3(BJ)": 6.74, "CCSD(T)": 7.21}, {"member": "CuCl2", "note": "CuCl2⁺ has 1 new Cl–Cl contact at a bonding distance (2.01 Å). So this value isn't comparable with an intact ion's. In r²SCAN-D4 the adiabatic ionisation energy is above the vertical one, by up to 0.69 eV in electronic energy, which a method's own lowest structures and states couldn't give. These are single points on ωB97X-D3(BJ)'s, so at least one of the two values is poor there.", "ωB97M-V": 10.45, "PBE0-D3(BJ)": 10.71, "r²SCAN-D4": 11.31, "B2GP-PLYP-D3(BJ)": 9.93, "CCSD(T)": 10.46}], "agreement": {"margin": 0.05, "all methods": {"on_each_member's_sign": {"agree": 3, "disagree": 0}, "on_each_pair's_order": {"agree": 3, "disagree": 0}}, "PBE0-D3(BJ) against ωB97M-V": {"on_each_member's_sign": {"agree": 3, "disagree": 0}, "on_each_pair's_order": {"agree": 3, "disagree": 0}, "mean_difference": 0.183, "mean_absolute_difference_as_percent_of_the_mean_size": 2.3, "mean_absolute_difference_in_changes_between_members_as_percent_of_their_mean_size": 3.7}, "r²SCAN-D4 against ωB97M-V": {"on_each_member's_sign": {"agree": 3, "disagree": 0}, "on_each_pair's_order": {"agree": 3, "disagree": 0}, "mean_difference": 0.68, "mean_absolute_difference_as_percent_of_the_mean_size": 8.4, "mean_absolute_difference_in_changes_between_members_as_percent_of_their_mean_size": 9.5}, "B2GP-PLYP-D3(BJ) against ωB97M-V": {"on_each_member's_sign": {"agree": 3, "disagree": 0}, "on_each_pair's_order": {"agree": 3, "disagree": 0}, "mean_difference": -0.587, "mean_absolute_difference_as_percent_of_the_mean_size": 7.2, "mean_absolute_difference_in_changes_between_members_as_percent_of_their_mean_size": 4.7}, "CCSD(T) against ωB97M-V": {"on_each_member's_sign": {"agree": 3, "disagree": 0}, "on_each_pair's_order": {"agree": 3, "disagree": 0}, "mean_difference": -0.0633, "mean_absolute_difference_as_percent_of_the_mean_size": 0.9, "mean_absolute_difference_in_changes_between_members_as_percent_of_their_mean_size": 3.7}}}, {"quantity": "the adiabatic electron affinity, in eV", "methods_and_checks": ["Single points in PySCF, in a triple-zeta basis with diffuse functions (quadruple zeta for CCSD(T)), on ωB97X-D3(BJ) structures, with a shared spin–orbit shift and, unless the value is vertical, zero-point energy. A member may never have been made. Each ion has the lowest form that any start reached. Other isomers weren't searched for, and may lie lower. The check that follows covers only the members that are marked as within it. On 36 measured adiabatic electron affinities of transition metals' compounds (mostly oxides and carbonyls, with only two halides), ωB97M-V is off by a mean of 0.20 eV (9.8%), which passes the limit of 12% that was set beforehand, as do its trends."], "members": [{"member": "CuH2", "note": "The double hybrid lies 0.67 eV outside the other functionals' range for this value. Either side may be wrong, as where one determinant describes a species badly.", "ωB97M-V": 2.49, "PBE0-D3(BJ)": 2.37, "r²SCAN-D4": 2.33, "B2GP-PLYP-D3(BJ)": 3.16, "CCSD(T)": 2.59}, {"member": "CuHCl", "note": "The double hybrid lies 0.63 eV outside the other functionals' range for this value. Either side may be wrong, as where one determinant describes a species badly.", "ωB97M-V": 3.42, "PBE0-D3(BJ)": 3.33, "r²SCAN-D4": 3.42, "B2GP-PLYP-D3(BJ)": 4.05, "CCSD(T)": 3.57}, {"member": "CuCl2", "note": "It's within the check. The double hybrid lies 0.71 eV outside the other functionals' range for this value. Either side may be wrong, as where one determinant describes a species badly.", "ωB97M-V": 4.2, "PBE0-D3(BJ)": 3.97, "r²SCAN-D4": 3.77, "B2GP-PLYP-D3(BJ)": 4.92, "CCSD(T)": 4.38}], "agreement": {"margin": 0.05, "all methods": {"on_each_member's_sign": {"agree": 3, "disagree": 0}, "on_each_pair's_order": {"agree": 3, "disagree": 0}}, "PBE0-D3(BJ) against ωB97M-V": {"on_each_member's_sign": {"agree": 3, "disagree": 0}, "on_each_pair's_order": {"agree": 3, "disagree": 0}, "mean_difference": -0.147, "mean_absolute_difference_as_percent_of_the_mean_size": 4.4, "mean_absolute_difference_in_changes_between_members_as_percent_of_their_mean_size": 8.2}, "r²SCAN-D4 against ωB97M-V": {"on_each_member's_sign": {"agree": 3, "disagree": 0}, "on_each_pair's_order": {"agree": 3, "disagree": 0}, "mean_difference": -0.197, "mean_absolute_difference_as_percent_of_the_mean_size": 5.8, "mean_absolute_difference_in_changes_between_members_as_percent_of_their_mean_size": 25.1}, "B2GP-PLYP-D3(BJ) against ωB97M-V": {"on_each_member's_sign": {"agree": 3, "disagree": 0}, "on_each_pair's_order": {"agree": 3, "disagree": 0}, "mean_difference": 0.673, "mean_absolute_difference_as_percent_of_the_mean_size": 20.0, "mean_absolute_difference_in_changes_between_members_as_percent_of_their_mean_size": 5.3}, "CCSD(T) against ωB97M-V": {"on_each_member's_sign": {"agree": 3, "disagree": 0}, "on_each_pair's_order": {"agree": 3, "disagree": 0}, "mean_difference": 0.143, "mean_absolute_difference_as_percent_of_the_mean_size": 4.3, "mean_absolute_difference_in_changes_between_members_as_percent_of_their_mean_size": 4.7}}}, {"quantity": "the peak of the total cross section for ionisation by electrons, in Å²", "methods_and_checks": ["The binary-encounter-Bethe (BEB) model, on PySCF's Hartree–Fock orbitals with its threshold moved to DFT's ionisation energy, or on G₀W₀'s levels from ωB97X-D3(BJ). Both have core potentials beyond Ne. On 1 measured peak cross section of a transition metal's compound, BEB on Hartree–Fock's levels is off by 0.30 Å² (2.0%), but that is too few to judge."], "members": [{"member": "CuH2", "BEB on Hartree–Fock's levels": 4.01, "BEB on G₀W₀'s levels": 4.37}, {"member": "CuHCl", "BEB on Hartree–Fock's levels": 6.94, "BEB on G₀W₀'s levels": 7.22}, {"member": "CuCl2", "BEB on Hartree–Fock's levels": 8.77, "BEB on G₀W₀'s levels": 9.46}], "agreement": {"BEB on G₀W₀'s levels against BEB on Hartree–Fock's levels": {"on_each_member's_sign": {"agree": 3, "disagree": 0}, "on_each_pair's_order": {"agree": 3, "disagree": 0}, "mean_difference": 0.443, "mean_absolute_difference_as_percent_of_the_mean_size": 6.7, "mean_absolute_difference_in_changes_between_members_as_percent_of_their_mean_size": 8.6}}}, {"quantity": "the mean static electronic polarisability, in Å³", "methods_and_checks": ["ωB97M-V without its VV10 term, in PySCF, with all electrons in x2c-TZVPPall and diffuse functions. The polarisability is the electronic part alone, from the dipole in small static fields. The check that follows covers only the members that are marked as within it. On 16 measured polarisabilities (of hydrides, halides, three metallocenes and OsO4), ωB97M-V is off by a mean of 0.31 Å³ (3.6%), which passes the limit of 6% that was set beforehand, as do its trends."], "members": [{"member": "CuH2", "ωB97M-V": 5.31}, {"member": "CuHCl", "ωB97M-V": 6.58}, {"member": "CuCl2", "ωB97M-V": 10.2}]}]}